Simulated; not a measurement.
{"formula": "LaRhAl2", "space_group": "Cmcm", "property": "optical response and colour of a metal", "method": {"name": "r²SCAN", "program": "dft", "known_error": "In our tests on 21 metals, its reflectance near 633 nm missed the measured one by 4 percentage points in the median, but by 19 to 28 in copper, TiN and AuAl₂, and in an earlier test by 38 in VN."}, "notes": ["The spectrum is that of independent particles, without local fields or spin–orbit coupling. The free electrons' damping isn't calculated, but taken as 0.1 eV. The transitions between bands are smeared by 0.1 eV, and their lifetimes, which would smooth peaks and dips, are left out.", "A reflectance is a flat surface's at normal incidence, and the colour is that of its mirror reflection in daylight. They and ε are means over polarisations. The film is free-standing and has that mean ε, and the sunlight is AM1.5G. The sphere is far smaller than the wavelength, and a value for a range is a mean over photon energy. The dip is the lowest clear local minimum from 390 to 750 nm, and its place is only rough.", "r²SCAN misplaces the f levels of La, so the transitions from or to them are unreliable.", "The lowest plasmon is taken as the first energy at which ε₁ rises through zero with an ε₂ under 2, or under 5 if that zero is sharp. The strongest peak of energy loss can lie far higher. Over 8 eV ε₁ often grazes zero, so the plasmon can be many eV wide, and another zero could have counted. Its energy hasn't been tested against measurement."], "structure": {"cell": {"a": 4.276, "b": 10.609, "c": 7.291}, "sites": [["La", "4c", 0, 0.0529, 0.25], ["Rh", "4c", 0, 0.7894, 0.25], ["Al", "8f", 0, 0.3282, 0.0576]], "relaxed_in": "r²SCAN", "starting_structure": "a calculated one from the Alexandria database"}, "values": {"unscreened_plasma_energy_of_free_electrons_eV": 3.77, "least_unscreened_plasma_energy_over_polarisations_eV": 3.55, "polarisation_of_plasmon_and_onset": "none, as they are those of the mean ε", "lowest_plasmon_eV": 13.84, "interband_onset_eV": null, "reflectance_percent": {"450 nm": 50, "550 nm": 52, "633 nm": 55, "650 nm": 55}, "permittivity_at_633_nm": {"ε1": -2.6, "ε2": 18}, "dip_in_reflectance": {"wavelength_nm": 500, "reflectance_percent": 46}, "interband_ε2": {"0.5 eV": 58, "0.75 eV": 36, "1 eV": 30, "1.25 eV": 25, "1.5 eV": 24, "2 eV": 17, "3 eV": 13, "5 eV": 7.1}, "plasmonic_quality_−ε1/ε2_at_633_nm": 0.14, "colour_CIELAB": {"L*": 77, "a*": 3, "b*": 3, "C*": 4}, "sunlight_absorbed_by_an_opaque_piece_percent": 43, "daylight_through_a_10_nm_film_percent": 29, "width_of_hyperbolic_range_eV": 0.0, "absorption_of_a_small_sphere_in_water_um2_per_um3": {"400 to 700 nm": 18, "700 to 1350 nm": 5.9}, "mean_interband_ε2_from_800_to_2500_nm": 32}, "ground_state": {"method": "r²SCAN", "program": "dft", "energy_above_hull_meV_per_atom": 0, "magnetic_order": "none"}, "notes_on_the_results": {"notes": ["The free electrons' plasma energy is 3.77 eV (3.9 along a, 3.6 along b and 3.8 along c). The mean ε₁ first rises through zero at 2.44 eV, but with an ε₂ of 13 that is too damped to count as a plasmon. The lowest zero that is sharp, or has little loss, is the plasmon at 13.84 eV.", "Up to 8 eV, the mean ε₂ of the transitions between bands has a local peak of 5.5 at 7.5 eV. It is already over 1 at 0.3 eV, the lowest energy that is looked at, so no onset is given. A clear window, in which it stays under 1 just above the plasmon, is looked for only where the plasmon lies under 5 eV.", "At 633 nm, depending on the polarisation, it reflects 58% along a, 56% along b and 51% along c, a contrast of 7 points.", "The absorption of a small sphere of it in water has no strong, clear peak between 0.5 and 5 eV, but rises to 65 μm² per μm³ by 5 eV. The sphere's plasmon needs ε₁ near −3.5 and a small ε₂.", "From 3.84 eV to 5.11 eV, ε₁ is negative for one polarisation and positive for another, and that is the widest of several such stretches. But to count as hyperbolic it has to be larger in size than ε₂ in both, and no such range is 0.05 eV wide. Within that stretch it comes nearest at 4.12 eV, where ε is 0.87 + 7.2i along a, −1.1 + 8.6i along b and −2.4 + 9.6i along c."]}, "run_times": {"this_property": ["r²SCAN single point with independent-particle optics (8 atoms, 400 k-points, 82 empty bands): 35 min on 4 vCPUs (AMD EPYC)."]}}